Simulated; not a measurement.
{"formula": "Dy6FeSb2", "space_group": "P-62m", "property": "Mössbauer parameters", "of": {"nucleus": "121Sb"}, "method": {"name": "r²SCAN+rVV10", "program": "our DFT code", "known_error": "These runs use our DFT code's usual PAW data, as the ground state did."}, "notes": ["The parameters are for atoms at rest. Velocities are for the γ ray of 37.13 keV. The coupling is eQVzz, for the ground level's tabulated quadrupole moment Q of −543 mb (Stone, IAEA, INDC(NDS)-0833, 2021).", "The hyperfine field rests on the calculated magnetic order, leaves out its orbital and dipolar parts, and isn't given as a value. At Sb in Pd₂MnSb it was 15% too large (Phys. Rev. C 13, OSTI 7362589).", "Spin–orbit coupling is left out, which can move the gradients at and beside Sb. In our tests it moved some heavy elements' by next to nothing, and Bi's in Bi₂Se₃ by over half.", "The gradients are those of the magnetic state, whose order, uneven filling of the orbitals or slight distortion can give a site a gradient or an asymmetry that the structure's symmetry forbids.", "The remaining notes are on the crystal's structure and ground state.", "Dy is calculated as trivalent, with its 4f electrons held in the core, so their moment and levels are left out. Its PAW file is pslibrary's, regenerated with an added f projector that was set by agreement with VASP.", "The ground state's values with spin–orbit coupling are our DFT code's without it, plus the changes that VASP finds in r²SCAN, since our DFT code can't add it with our PAW files that hold 4f electrons in the core.", "r²SCAN+rVV10 can give a metal moments that are too large, or that the real one lacks, and can choose the wrong order."], "caution": "The crystal's structure or ground state is in some doubt; see the notes after the results.", "structure": {"cell": {"a": 8.176, "c": 4.123}, "sites": [["Dy", "3f", 0.4035, 0, 0], ["Dy", "3g", 0.7623, 0, 0.5], ["Fe", "1a", 0, 0, 0], ["Sb", "2d", "1/3", "2/3", 0.5]], "relaxed_in": "r²SCAN+rVV10", "starting_structure": "a measured one from the Crystallography Open Database"}, "values": {"sites": {"Sb": {"isomer_shift_mm_per_s": 1.78, "quadrupole_coupling_mm_per_s": 0.91, "Vzz_1e21_V_per_m2": -2.08, "asymmetry": 0, "Vzz_axis": "along c", "contact_hyperfine_field_T": null}}}, "ground_state": {"method": "r²SCAN+rVV10", "program": "our DFT code", "energy_above_hull_meV_per_atom": null, "magnetic_order_without_4f_moments": "ferrimagnetic", "kind_of_order_is_decided_in_this_method": false}, "notes_on_the_results": {"notes": ["At Sb the calculation gives a contact hyperfine field of +2.1 T, counted as positive along the crystal's net spin moment.", "By Löwdin's projections in our DFT code, Sb's valence shell holds 1.49 s and 3.88 p electrons, of which the p orbital along the axis of Vzz holds 1.31 electrons, and the two across it 1.29 each on average. These counts move charge from anions to cations, so they compare only between sites with like neighbours, and to about 0.03 electron. In our tests an imbalance of under 0.2 electron followed the gradient poorly. In a few test crystals an s electron was worth about −19 mm/s of shift, and a p electron +1.", "The isomer shift is against InSb, from the density at the nucleus by a straight line that is fitted to the measured shifts of 16 sites. How well it ranks similar crystals hasn't been tested. Any hyperfine field from the 4f moments of Dy is left out.", "The remaining notes are on the crystal's structure and ground state.", "The magnetic order is undecided, since the lowest states are too close to rank with confidence.", "We don't give the energy above the hull, which is in doubt."]}, "run_times": {"this_property": ["Our DFT code, r²SCAN+rVV10 single point with electric field gradients (9 atoms, 2,000 k-points, spin-polarised): 3.6 min on 16 vCPUs (Intel Xeon).", "Our DFT code, r²SCAN+rVV10 single point with electric field gradients on a coarser k-mesh as a check (9 atoms, 1,024 k-points, spin-polarised): 7.1 min on 4 vCPUs (Intel Xeon).", "Our DFT code, r²SCAN+rVV10 single point (9 atoms, 576 k-points, spin-polarised): 79 s on 16 vCPUs (AMD EPYC).", "Together these used 1.8 vCPU-hours."]}}